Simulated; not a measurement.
{"property": "core-level binding energies and their shifts (XPS)", "surface": "bare Ir(111)", "species": "What this step leaves on the surface.", "step": "Dissociative adsorption, on bare Ir(111): CoCp(CO)₂ dissociates at its bond to CO", "equation": "CoCp(CO)₂ → Co(C₅H₅)(CO)* + CO*", "notation": "A star marks what is bound to the surface. Cp is cyclopentadienyl and CO is carbonyl.", "molecules": ["CoCp(CO)₂, dicarbonyl(cyclopentadienyl)cobalt"], "structure_from": "r²SCAN+rVV10 in our DFT code relaxed it, after a search with a learned potential. In that functional the step's energy is -3.69 eV, where a negative one is downhill. That doesn't show that the step occurs, and the product may have lower forms.", "series": ["Core levels after a step on several surfaces: CoCp(CO)₂ dissociates at its bond to CO, changing the surface", "Core levels after a step on bare Ir(111): CoCp(CO)₂ loses one CO after another, the first as it arrives from the gas, changing the number of ligands already lost"], "slab": "The slab was cut from the bulk crystal, with 4 atomic layers. The lowest 2 are held at the bulk's places. Here its cell has 64 Ir, Co, 7 C, 5 H and 2 O in all, on 1.02 nm², which makes 0.98 of the added species per nm².", "definition": "A binding energy is the energy that takes one electron out of that atom's core shell, with the other electrons relaxed and the nuclei held, as in the main line of an X-ray photoelectron spectrum (XPS). It counts from the Fermi level. For a shift from a gas, the clean face's work function is added. A shift is this line less the other, so that a positive one is a higher binding energy. Its initial-state part is the change in the depth of the shell's Kohn–Sham level without a hole, and its final-state part is the rest, which is negative where the hole is better screened. Satellites, multiplets and vibrations are left out.", "method": "Plane-wave PAW DFT in VASP 6.6.1, in r²SCAN, RPBE and PBEsol, all on that one structure, with a cutoff of 450 eV, real-space projectors, Gaussian smearing of 0.15 eV, a shifted 3×3 mesh, and the Coulomb kernel cut off across the vacuum. The PAW files are Ir, Co, C, H and O. Each energy is the difference of two self-consistent total energies, with and without the hole (ΔSCF). The hole is spherical and has no spin, and the rest of the core is frozen. The runs have no spin. The electron goes to the Fermi level. Our own classical correction, for a charge and its mirror image with the calculated dipole, takes out the repulsion of the hole's periodic images. Charges are Bader's, from critic2, and count the hole's own. They're only a rough guide to a shift, since a hole makes its atom's basin swell, and the border between two atoms of one element moves easily. So a species' gain of Bader electrons overstates what the hole draws from the slab, most of all where its atom is bonded to the surface. A bond here is a distance within about 0.4 Å of the sum of two covalent radii.", "scale": "The calculation gives only differences, so each functional is made to match one measured line of each element, which no shift depends on: Co 2p3/2 at 778.06 eV from the Fermi level in CoTe₂ (as given by Shelke et al., 2025); C 1s at 290.84 eV in CH4 gas (as given by Wang and Chong, 2025); O 1s at 539.9 eV in H2O gas (as given by Ozaki et al., 2016); Ir 4f7/2 at 60.8 eV from the Fermi level in iridium (as given by the X-Ray Data Booklet).", "known_errors": "Our lab check was on faces of metals, clean and with atoms or small molecules. r²SCAN missed 19 measured shifts of the substrate's own top atoms by 0.07 eV on average, or 20% of their mean size (RPBE by 0.06 eV and PBEsol by 0.06 eV), and by 0.1 at most, and had the right sign in 15 of the 15 of 0.2 eV or more. It missed 34 binding energies by 0.20 eV on average, or 0.05% (RPBE by 0.26 eV and PBEsol by 0.27 eV), and by 0.7 at most. In a change of those from one species or surface to another it missed by 0.29 eV, or 23% of the changes' mean size. That met our own marks. It had no case like this one, with such a species on this sort of substrate, so these values' errors may be larger. A transition metal's own line in a compound is less sure: r²SCAN missed 6 measured shifts of Ti, Cr, Fe and Co between gases by 0.45 eV on average, or 18% (HSE06 by 0.30 eV). The scale of Co is set in a metallic crystal, and carries over to other materials less well. On such scales r²SCAN's binding energies of gases were off from measurements by -0.1 to +0.1 eV for Sn, -1.2 to -0.3 eV for Ti, -1.1 to -0.3 eV for Cr, +0.3 to +0.4 eV for Fe and +0.2 to +0.9 eV for Co (at most 0.3%), and no other element was tested. A distance between such a line and another element's has that error too, and shifts between like compounds should be surer. On the molecules by which we chose the PAW files, r²SCAN's shifts differed on average from those of all-electron PySCF, whose whole core relaxes, by 0.04 eV for Co (5%; 2 molecules; 0.17 eV in the final-state part alone), 0.05 eV for C (1%; 10 molecules; 0.03 eV in the final-state part alone) and 0.03 eV for O (2%; 8 molecules; 0.05 eV in the final-state part alone). No all-electron calculation has tested the frozen core of Ir. In tests on Al, Cu or Ru, a line moved by 0.02 eV on average and 0.07 at most with the holes twice as far apart, at the same coverage (6 holes, in PBEsol); by 0.01 eV on average and 0.02 at most with a finer k-mesh (6 holes, in PBEsol); by 0.04 eV on average and 0.14 at most with a cutoff of 600 eV and exact projectors (6 holes, in r²SCAN). At the top of a tall species the holes' distance moved one by 0.11 eV. No thicker slab of a metal was tested. No shift of a surface species from a free molecule was checked against measurements, and such a one also has the error of the face's vacuum level. The lines are for this coverage, and include the field of the species in the other cells. In three PBEsol tests outside metals, a quarter of the coverage moved a line by 0.14 to 0.37 eV, or 14 to 27% of the species' change to the vacuum level. A line also depends on its structure: bonds 0.02 Å shorter moved one molecule's Hf 4f by 0.22 eV.", "doubts_on_the_structure": ["Each line's atom is described by its bonds in the structure that was used."], "substrate": {"about": "Its own lines are of a hole in a supercell of 64 atoms of the bulk crystal, at the slab's calculated lattice. The scales' crystals have lattices of their own, so even a pure metal's line can differ a little from the one that sets its scale.", "binding_energy_eV": {"Ir 4f7/2": {"r²SCAN": 60.81, "RPBE": 60.81, "PBEsol": 60.81}}, "clean_face's_work_function_eV": {"r²SCAN": 5.56, "RPBE": 5.35, "PBEsol": 5.64}, "work_function_with_the_species_in_r²SCAN_eV": 4.84}, "lines": [{"line": "Co 2p3/2", "atom": "Co1", "which_is": "Co in C6H5CoO, bonded to 6 C, and to 3 Ir of the surface", "atoms_like_it_with_itself": 1, "bond_lengths_ang": {"C": [1.92, 2.05, 2.06, 2.06, 2.08, 2.1], "surface Ir": [2.46, 2.55, 2.68]}, "height_over_the_clean_face's_outermost_heavy_atom_ang": 2.1, "binding_energy_eV": {"r²SCAN": 778.69, "RPBE": 778.69, "PBEsol": 778.71}, "shifts": [{"from": "free CoCp(CO)2's Co bonded to 7 C", "eV": {"r²SCAN": -2.23, "RPBE": -2.29, "PBEsol": -2.08}, "initial-state_part_in_r²SCAN_eV": 1.08, "final-state_part_in_r²SCAN_eV": -3.31}], "in_r²SCAN": {"bader_charge_without_and_with_the_hole_e": [0.56, 0.41], "species'_gain_of_bader_electrons_with_the_hole": 1.09, "correction_for_the_hole's_images_already_included_eV": 0.0}}, {"line": "C 1s", "atom": "C2", "which_is": "C in CO, bonded to O, and to 3 Ir of the surface", "atoms_like_it_with_itself": 1, "bond_lengths_ang": {"O": [1.19], "surface Ir": [2.09, 2.1, 2.12]}, "height_over_the_clean_face's_outermost_heavy_atom_ang": 1.5, "binding_energy_eV": {"r²SCAN": 285.48, "RPBE": 285.44, "PBEsol": 285.63}, "shifts": [{"from": "free CoCp(CO)2's C bonded to O and Co", "eV": {"r²SCAN": -1.79, "RPBE": -1.75, "PBEsol": -1.59}, "initial-state_part_in_r²SCAN_eV": 1.24, "final-state_part_in_r²SCAN_eV": -3.03}], "in_r²SCAN": {"bader_charge_without_and_with_the_hole_e": [0.72, -0.01], "species'_gain_of_bader_electrons_with_the_hole": 1.2, "correction_for_the_hole's_images_already_included_eV": 0.0}}, {"line": "O 1s", "atom": "O3", "which_is": "O in CO, bonded to C", "atoms_like_it_with_itself": 1, "bond_lengths_ang": {"C": [1.19]}, "height_over_the_clean_face's_outermost_heavy_atom_ang": 2.6, "binding_energy_eV": {"r²SCAN": 530.14, "RPBE": 530.17, "PBEsol": 530.28}, "shifts": [{"from": "free CoCp(CO)2's O bonded to C", "eV": {"r²SCAN": -3.32, "RPBE": -3.35, "PBEsol": -3.16}, "initial-state_part_in_r²SCAN_eV": -0.19, "final-state_part_in_r²SCAN_eV": -3.13}], "in_r²SCAN": {"bader_charge_without_and_with_the_hole_e": [-1.11, -0.73], "species'_gain_of_bader_electrons_with_the_hole": 0.92, "correction_for_the_hole's_images_already_included_eV": 0.0}}, {"line": "C 1s", "atom": "C4", "which_is": "C in C6H5CoO, bonded to O and Co, and to Ir of the surface", "atoms_like_it_with_itself": 1, "bond_lengths_ang": {"O": [1.18], "Co": [1.92], "surface Ir": [1.96]}, "height_over_the_clean_face's_outermost_heavy_atom_ang": 2.1, "binding_energy_eV": {"r²SCAN": 285.65, "RPBE": 285.55, "PBEsol": 285.74}, "shifts": [{"from": "free CoCp(CO)2's C bonded to O and Co", "eV": {"r²SCAN": -1.62, "RPBE": -1.64, "PBEsol": -1.48}, "initial-state_part_in_r²SCAN_eV": 1.23, "final-state_part_in_r²SCAN_eV": -2.85}], "in_r²SCAN": {"bader_charge_without_and_with_the_hole_e": [0.84, 0.15], "species'_gain_of_bader_electrons_with_the_hole": 1.05, "correction_for_the_hole's_images_already_included_eV": 0.0}}, {"line": "C 1s", "atom": "C5", "which_is": "C in C6H5CoO, bonded to H, 2 C and Co", "atoms_like_it_with_itself": 5, "bond_lengths_ang": {"H": [1.08], "C": [1.42, 1.42], "Co": [2.08]}, "height_over_the_clean_face's_outermost_heavy_atom_ang": 3.5, "binding_energy_eV": {"r²SCAN": 284.08, "RPBE": 284.07, "PBEsol": 284.13}, "shifts": [{"from": "free CoCp(CO)2's C bonded to H, 2 C and Co", "eV": {"r²SCAN": -1.27, "RPBE": -1.38, "PBEsol": -1.24}, "initial-state_part_in_r²SCAN_eV": 1.12, "final-state_part_in_r²SCAN_eV": -2.39}], "in_r²SCAN": {"bader_charge_without_and_with_the_hole_e": [-0.07, -1.25], "species'_gain_of_bader_electrons_with_the_hole": 0.82, "range_of_the_like_atoms'_initial-state_shifts_from_this_one_eV": [-0.16, 0.03], "correction_for_the_hole's_images_already_included_eV": -0.02}}, {"line": "O 1s", "atom": "O6", "which_is": "O in C6H5CoO, bonded to C", "atoms_like_it_with_itself": 1, "bond_lengths_ang": {"C": [1.18]}, "height_over_the_clean_face's_outermost_heavy_atom_ang": 2.9, "binding_energy_eV": {"r²SCAN": 530.95, "RPBE": 530.92, "PBEsol": 531.01}, "shifts": [{"from": "free CoCp(CO)2's O bonded to C", "eV": {"r²SCAN": -2.51, "RPBE": -2.59, "PBEsol": -2.43}, "initial-state_part_in_r²SCAN_eV": 0.19, "final-state_part_in_r²SCAN_eV": -2.7}], "in_r²SCAN": {"bader_charge_without_and_with_the_hole_e": [-1.15, -0.74], "species'_gain_of_bader_electrons_with_the_hole": 0.88, "correction_for_the_hole's_images_already_included_eV": -0.01}}, {"line": "Ir 4f7/2", "atom": "Ir7", "which_is": "surface Ir bonded to 9 Ir, and to C and Co of the species", "atoms_like_it_with_itself": 2, "bond_lengths_ang": {"Ir": "2.68 to 2.83", "species C": [2.09], "species Co": [2.68]}, "height_over_the_clean_face's_outermost_heavy_atom_ang": 0.2, "binding_energy_eV": {"r²SCAN": 60.41, "RPBE": 60.43, "PBEsol": 60.44}, "shifts": [{"from": "the substrate's own line", "eV": {"r²SCAN": -0.4, "RPBE": -0.38, "PBEsol": -0.37}, "initial-state_part_in_r²SCAN_eV": -0.5, "final-state_part_in_r²SCAN_eV": 0.1}], "in_r²SCAN": {"bader_charge_without_and_with_the_hole_e": [-0.01, -0.16], "range_of_the_like_atoms'_initial-state_shifts_from_this_one_eV": [0.0, 0.31], "correction_for_the_hole's_images_already_included_eV": 0.0}}, {"line": "Ir 4f7/2", "atom": "Ir8", "which_is": "surface Ir bonded to 9 Ir, and to C of the species", "atoms_like_it_with_itself": 2, "bond_lengths_ang": {"Ir": "2.67 to 2.78", "species C": [2.1]}, "height_over_the_clean_face's_outermost_heavy_atom_ang": 0.1, "binding_energy_eV": {"r²SCAN": 60.42, "RPBE": 60.43, "PBEsol": 60.43}, "shifts": [{"from": "the substrate's own line", "eV": {"r²SCAN": -0.39, "RPBE": -0.38, "PBEsol": -0.37}, "initial-state_part_in_r²SCAN_eV": -0.45, "final-state_part_in_r²SCAN_eV": 0.06}], "in_r²SCAN": {"bader_charge_without_and_with_the_hole_e": [0.02, -0.14], "correction_for_the_hole's_images_already_included_eV": 0.0}}, {"line": "Ir 4f7/2", "atom": "Ir9", "which_is": "surface Ir bonded to 9 Ir, and to Co of the species", "atoms_like_it_with_itself": 1, "bond_lengths_ang": {"Ir": "2.67 to 2.76", "species Co": [2.46]}, "height_over_the_clean_face's_outermost_heavy_atom_ang": 0.0, "binding_energy_eV": {"r²SCAN": 60.54, "RPBE": 60.54, "PBEsol": 60.55}, "shifts": [{"from": "the substrate's own line", "eV": {"r²SCAN": -0.27, "RPBE": -0.27, "PBEsol": -0.26}, "initial-state_part_in_r²SCAN_eV": -0.28, "final-state_part_in_r²SCAN_eV": 0.01}], "in_r²SCAN": {"bader_charge_without_and_with_the_hole_e": [-0.12, -0.28], "correction_for_the_hole's_images_already_included_eV": 0.0}}], "agreement_of_the_functionals": {"shifts_whose_sign_they_agree_on": 9, "shifts_whose_sign_they_disagree_on": 0, "their_mean_span": "0.12 eV, or 8% of the shifts' mean size"}, "clean_face's_top_atoms'_binding_energies_in_r²SCAN_eV": ["Ir bonded to 9 Ir, 0.0 Å deep: 60.34", "Ir bonded to 12 Ir, 2.2 Å deep: 60.96"], "structure": {"about": "In Å, with z along the outward normal. The atoms with lines are numbered, and the rest of the species and the slab's nearest atoms follow.", "cell_ang": [[10.844, 0.0, 0.0], [-5.422, 9.391, 0.0], [0.0, 0.0, 22.0]], "atoms": ["Co1 0.00 0.00 0.00", "C2 -3.11 1.55 -0.65", "O3 -3.22 1.60 0.54", "C4 -0.87 -1.71 -0.04", "C5 1.57 0.17 1.36", "O6 -1.40 -2.39 0.75", "Ir7 -1.67 0.77 -1.95", "Ir8 -4.45 0.74 -2.05", "Ir9 1.00 0.77 -2.11", "C -0.66 0.39 1.90", "C 0.46 -0.48 1.95", "C 1.15 1.47 0.96", "C -0.24 1.60 1.28", "H -1.67 0.17 2.22", "H 0.45 -1.49 2.32", "H 2.55 -0.25 1.20", "H 1.76 2.22 0.49", "H -0.86 2.45 1.05", "Ir -0.36 -1.63 -1.93", "Ir -3.06 3.14 -2.05", "Ir -0.36 1.54 -4.28", "Ir -7.12 0.76 -2.13", "Ir 1.00 -0.79 -4.29", "Ir -5.78 -1.58 -2.12", "Ir 2.36 1.54 -4.30", "Ir 2.36 3.10 -2.14", "Ir -4.40 -0.79 -4.30", "Ir -5.77 1.55 -4.30", "Ir -0.32 3.15 -2.12", "Ir -3.11 -1.63 -2.13", "Ir 2.38 -1.60 -2.12", "Ir -5.80 3.12 -2.13", "Ir -3.06 1.54 -4.29", "Ir -1.70 -0.79 -4.27", "Ir -7.15 5.42 -2.13", "Ir -4.40 5.44 -2.12"]}, "run_times": ["the ground state of a slab in VASP, in PBEsol and then RPBE and then r²SCAN (79 atoms): 2,223 s on 16 vCPUs (AMD EPYC).", "a core hole of a slab in VASP, in PBEsol and then RPBE and then r²SCAN, 9 runs (79 atoms): 1,629 to 2,798 s each on 16 vCPUs (AMD EPYC, Intel Xeon)."]}